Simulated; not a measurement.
{"formula": "Cs4As3", "space_group": "Cmcm", "property": "orbital make-up of the electronic states", "method": {"name": "r²SCAN+rVV10, with Löwdin's projections of the states", "program": "our DFT code", "known_error": "In our tests on 61 crystals, our DFT code and VASP agreed within 0.05 eV on a centre and 1 point on a share nine times in ten, but another choice of orbitals often changes a share by 10 to 60% of itself, and typically moves a centre by 0.1 eV, or by 0.3 for an early metal's d and 0.7 for a metal's p."}, "notes": ["Our DFT code projects the states on free atoms' orbitals, made orthogonal by Löwdin's method, and our own script averages over energy, so counts and shares are approximate.", "A shell's centre is the mean energy of the middle 80% of its filled states, over all its element's atoms, and its marks are the means around their 10% and 90% points. Its count includes its share of the bonds, so a formally empty shell has one too.", "Energies are from the valence-band top, and states are counted down to −17 eV. A shell may have gaps between its marks, so its centre is a mean and needn't be a level. Weight in a distant band can pull a mark far out, and the centre too.", "The shares of the highest filled and the lowest empty state are means over any states that are degenerate with them. Those within 0.3 eV can differ, since a flatter band nearby can outweigh that state.", "The rest of the states lies in shells that aren't named, such as most elements' outer s, or in no orbital, as between the atoms. Most metals' empty p shells aren't projected on, so their neighbours' counts and shares take in part of that weight.", "The empty d shell of Cs isn't projected on, so the other atoms' shares take in part of that weight.", "These states are calculated without spin–orbit coupling, which would split Cs 5p.", "The remaining notes are on the crystal's structure and ground state.", "r²SCAN+rVV10 can choose the wrong magnetic order, or give one to a crystal that really has none."], "caution": "The crystal's structure or ground state is in some doubt; see the notes after the results.", "structure": {"cell": {"a": 5.648, "b": 12.379, "c": 15.997}, "sites": [["Cs", "4a", 0, 0, 0], ["Cs", "4c", 0, 0.0249, 0.25], ["Cs", "8f", 0, 0.3136, 0.1122], ["As", "4c", 0, 0.723, 0.25], ["As", "8f", 0, 0.377, 0.6207]], "relaxed_in": "r²SCAN+rVV10", "starting_structure": "a calculated one, made by putting other elements into a structure from the Materials Project or the Crystallography Open Database and relaxing it with the learned potential PET-OMat"}, "values": {"filled_shells": {"Cs 5p": {"electrons_per_atom": 5.9, "centre_eV": -9.84, "lower_mark_eV": -10.7, "upper_mark_eV": -9.4}, "As 4s": {"electrons_per_atom": 1.7, "centre_eV": -9.91, "lower_mark_eV": -12.4, "upper_mark_eV": -7.0}, "As 4p": {"electrons_per_atom": 4.1, "centre_eV": -1.75, "lower_mark_eV": -5.4, "upper_mark_eV": -0.4}}, "shares_within_0.3_eV_of_the_valence_band_top_percent": {"As 4p": 84, "the rest": 16}, "shares_within_0.3_eV_of_the_conduction_band_bottom_percent": {"As 4p": 82, "the rest": 17}, "shares_of_the_highest_filled_state_percent": {"As 4p": 88, "the rest": 12}, "shares_of_the_lowest_empty_state_percent": {"As 4p": 77, "As 4s": 1, "the rest": 22}}, "ground_state": {"method": "r²SCAN+rVV10", "program": "our DFT code", "energy_above_hull_meV_per_atom": 9, "magnetic_order": "antiferromagnetic"}, "notes_on_the_results": {"notes": ["The highest energy at which Cs 5p holds most of the states is −9.18 eV, and the next band begins 1.10 eV above that.", "The remaining notes are on the crystal's structure and ground state.", "In r²SCAN+rVV10, a gap as narrow as this crystal's is often half the real one, or less."]}, "run_times": {"this_property": ["Our DFT code, r²SCAN+rVV10 single point with density of states (28 atoms, 45 k-points, 216-point k-mesh for the density of states, spin-polarised): 9.5 min on 16 vCPUs (Intel Xeon)."]}}